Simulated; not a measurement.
{"formula": "Zn3WN4", "space_group": "I-42m", "property": "piezoelectric response", "method": {"name": "r²SCAN, from the Berry phases and stresses of strained cells, the Born charges and the vibrations at Γ, at 0 K", "program": "dft", "known_error": "In our tests of r²SCAN on three crystals like wurtzite, d₃₃ was 2 to 20% from the measured one, and a soft crystal's coefficients, or those whose electrons' and atoms' parts largely cancel, can be much further off."}, "notes": ["The coefficients are the independent ones of one domain, in Voigt's notation, with x along a and y in the plane of a and b. e is for a held strain, and d for a free crystal. Both change sign in the inverted crystal.", "The values leave out spin–orbit coupling.", "The remaining notes are on the crystal's structure and ground state.", "The gap in r²SCAN is typically 20 to 30% too narrow, by our tests."], "caution": "Some of these results are doubtful; see the notes after them.", "values": {"largest_longitudinal_e_C_per_m2": 0.38, "largest_longitudinal_d_pC_per_N": 2.1, "largest_shear_d_pC_per_N": 4.2, "size_of_hydrostatic_d_pC_per_N": 0.0, "largest_longitudinal_g_mV_m_per_N": 18.9, "largest_thickness_coupling_k2_percent": 0.5, "largest_shear_thickness_coupling_k2_percent": 1.2, "largest_clamped_film_e31f_C_per_m2": 0.38, "largest_harvesting_figure_GPa": 1.3, "e_C_per_m2": {"e14": -0.31, "e36": -0.38}, "d_pC_per_N": {"d14": -3.5, "d36": -4.2}, "elastic_constants_GPa": {"C11": 226, "C12": 130, "C13": 134, "C33": 221, "C44": 87.8, "C66": 90.7}}, "structure": {"cell": {"a": 4.615, "c": 9.114}, "sites": [["Zn", "2a", 0, 0, 0], ["Zn", "4d", 0, 0.5, 0.25], ["W", "2b", 0, 0, 0.5], ["N", "8i", 0.2341, 0.2341, 0.3813]], "relaxed_in": "r²SCAN", "starting_structure": "a calculated one from the Alexandria database"}, "ground_state": {"method": "r²SCAN", "program": "dft", "energy_above_hull_meV_per_atom": 11, "magnetic_order": "none"}, "notes_on_the_results": {"notes": ["The longitudinal e is largest in size along (x, y, z) = (0.58, 0.58, 0.58), at −0.38 C/m². Of that, +1.42 comes from the electrons with the atoms held, and −1.80 from the atoms' shifts.", "A plate's most nearly longitudinal thickness vibration has a coupling k² of up to 0.5%, with the plate's normal along (x, y, z) = (0.57, 0.57, 0.58). Along it, the static permittivity with the cell held is 12.6, and the stiffness against stretching is 282 GPa. A shear thickness vibration's k² is up to 1.2%, with the normal along (x, y, z) = (0.70, 0.00, 0.71). Its motion is along (x, y, z) = (0.00, 1.00, 0.00), with an e of 0.34 C/m² in size and a stiffness at zero field of 89.3 GPa. The static permittivity along that normal is 12.6.", "In a film that its substrate holds in the plane, the transverse coefficient e₃₁,f, which is the charge on its faces for a stretch in the plane, is up to 0.38 C/m² in size, with the film's normal along c. With that normal, e₃₁,f is −0.38 C/m² for a stretch along (x, y, z) = (0.71, 0.71, 0.00), against +0.38 for one across that. Of the −0.38, +1.21 comes from the electrons with the atoms held, and −1.59 from the atoms' shifts, to which the vibration at 720 cm⁻¹ (91% N, by kinetic energy) gives −0.84. The harvesting figure e₃₁,f²/ε is up to 1.3 GPa, with the normal along c, where the film's relative permittivity is 12.4.", "In size, the largest longitudinal d is 2.1 pC/N, along (x, y, z) = (0.58, 0.58, 0.58). The largest voltage coefficient g of a plate with electrodes on its faces, which is d over the free crystal's permittivity, both along its normal, is 18.9 mV m/N, along (x, y, z) = (0.58, 0.58, 0.58). The largest shear coefficient of any cut is 4.2 pC/N in size, with the field along c, and the shear in the plane normal to the field. The crystal isn't polar, so an equal pressure on all sides gives no polarisation.", "The electrons' and the atoms' parts largely cancel, so e and the figures that follow from it are rough.", "The remaining notes are on the crystal's structure and ground state.", "The crystal lies 11 meV per atom above another structure of this formula, one from the Materials Project in space group Pmn2_1."]}, "run_times": {"this_property": ["r²SCAN DFPT Γ-point phonons, permittivity and Born charges with their ground state (8 atoms, 147 k-points, further k-points of its own for the field's response): 14 s on 16 vCPUs (AMD EPYC).", "r²SCAN single point with Berry-phase polarisation, 5 runs (8 atoms, 6×6×6 k-mesh): 9 to 12 s each on 4 vCPUs (AMD EPYC), summing to 56 s.", "Together these used 7.5 vCPU-minutes."]}}